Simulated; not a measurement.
{"formula": "AgS2O7", "space_group": "P-1", "property": "shifts of the vibrations at Γ with pressure", "method": {"name": "harmonic modes at Γ, from force constants by displacements in r²SCAN, in cells with 2% less and more volume, with the shape and atoms relaxed, in the same magnetic order", "program": "The DFT code, with our own scripts for the modes and their slopes", "known_error": "We haven't tested a magnet's slopes against measurement, but in 14 insulators without moments, half of 62 measured slopes, all under 10 cm⁻¹ per GPa, were met within 0.4."}, "notes": ["A Grüneisen parameter is −d ln ν/d ln V, and a slope is that times the frequency over the bulk modulus, both at zero pressure and 0 K.", "In our tests, two codes' Grüneisen parameters differed by up to 0.15 for lines above 170 cm⁻¹, and mostly by up to 0.4 for those from 90 to 150, and none under 90 was compared. For a line near 90 cm⁻¹ that pressure softens fast, they were −5.9 and −4.4.", "Polar modes are taken at their transverse frequencies.", "The cell's angles change too, so the axes' changes needn't add up to the volume's.", "The remaining notes are on the crystal's structure and ground state.", "r²SCAN can choose the wrong magnetic order, or give one to a crystal that really has none."], "caution": "The crystal's structure or ground state is in some doubt; see the notes after the results.", "values": {"highest_mode_slope_cm-1_per_GPa": 7.5, "highest_mode_gruneisen_parameter": 0.15, "least_gruneisen_parameter_of_modes_from_50_cm-1": -1.2, "modes": [{"frequency_cm-1": 55, "symmetry": "Ag", "allowed_in": "Raman", "gruneisen_parameter": -1.2, "slope_cm-1_per_GPa": -2.4, "kinetic_energy_and_motion": "O 67%, S 33%; shifts S₂O₇ groups"}, {"frequency_cm-1": 68, "symmetry": "Au", "allowed_in": "infrared", "gruneisen_parameter": 1.1, "slope_cm-1_per_GPa": 2.8, "kinetic_energy_and_motion": "Ag 78%, O 18%"}, {"frequency_cm-1": 70, "symmetry": "Ag", "allowed_in": "Raman", "gruneisen_parameter": 2.5, "slope_cm-1_per_GPa": 6.4, "kinetic_energy_and_motion": "O 70%, S 30%; shifts S₂O₇ groups"}, {"frequency_cm-1": 78, "symmetry": "Ag", "allowed_in": "Raman", "gruneisen_parameter": 0.3, "slope_cm-1_per_GPa": 1.0, "kinetic_energy_and_motion": "O 84%, S 16%"}, {"frequency_cm-1": 85, "symmetry": "Au", "allowed_in": "infrared", "gruneisen_parameter": 1.8, "slope_cm-1_per_GPa": 5.5, "kinetic_energy_and_motion": "O 52%, Ag 39%"}, {"frequency_cm-1": 90, "symmetry": "Ag", "allowed_in": "Raman", "gruneisen_parameter": 0.5, "slope_cm-1_per_GPa": 1.8, "kinetic_energy_and_motion": "O 84%, S 16%; turns S₂O₇ groups"}, {"frequency_cm-1": 93, "symmetry": "Au", "allowed_in": "infrared", "gruneisen_parameter": -0.6, "slope_cm-1_per_GPa": -1.9, "kinetic_energy_and_motion": "O 63%, Ag 20%, S 17%; turns S₂O₇ groups"}, {"frequency_cm-1": 110, "symmetry": "Au", "allowed_in": "infrared", "gruneisen_parameter": 1.2, "slope_cm-1_per_GPa": 5.1, "kinetic_energy_and_motion": "O 72%, Ag 21%"}, {"frequency_cm-1": 111, "symmetry": "Ag", "allowed_in": "Raman", "gruneisen_parameter": 1.5, "slope_cm-1_per_GPa": 6.1, "kinetic_energy_and_motion": "O 74%, S 26%; shifts S₂O₇ groups"}, {"frequency_cm-1": 112, "symmetry": "Au", "allowed_in": "infrared", "gruneisen_parameter": 1.0, "slope_cm-1_per_GPa": 4.0, "kinetic_energy_and_motion": "O 51%, Ag 37%"}, {"frequency_cm-1": 116, "symmetry": "Au", "allowed_in": "infrared", "gruneisen_parameter": 0.5, "slope_cm-1_per_GPa": 2.1, "kinetic_energy_and_motion": "O 50%, Ag 41%"}, {"frequency_cm-1": 132, "symmetry": "Au", "allowed_in": "infrared", "gruneisen_parameter": 0.2, "slope_cm-1_per_GPa": 0.9, "kinetic_energy_and_motion": "O 58%, Ag 38%"}, {"frequency_cm-1": 146, "symmetry": "Ag", "allowed_in": "Raman", "gruneisen_parameter": 1.0, "slope_cm-1_per_GPa": 5.2, "kinetic_energy_and_motion": "O 92%; bends S₂O₇ groups"}, {"frequency_cm-1": 152, "symmetry": "Ag", "allowed_in": "Raman", "gruneisen_parameter": 0.3, "slope_cm-1_per_GPa": 1.8, "kinetic_energy_and_motion": "O 89%; bends S₂O₇ groups"}, {"frequency_cm-1": 156, "symmetry": "Au", "allowed_in": "infrared", "gruneisen_parameter": 0.3, "slope_cm-1_per_GPa": 1.8, "kinetic_energy_and_motion": "O 50%, Ag 44%"}, {"frequency_cm-1": 173, "symmetry": "Au", "allowed_in": "infrared", "gruneisen_parameter": 0.65, "slope_cm-1_per_GPa": 4.2, "kinetic_energy_and_motion": "Ag 48%, O 48%"}, {"frequency_cm-1": 181, "symmetry": "Ag", "allowed_in": "Raman", "gruneisen_parameter": 0.88, "slope_cm-1_per_GPa": 6.0, "kinetic_energy_and_motion": "O 87%"}, {"frequency_cm-1": 198, "symmetry": "Au", "allowed_in": "infrared", "gruneisen_parameter": 0.97, "slope_cm-1_per_GPa": 7.1, "kinetic_energy_and_motion": "Ag 48%, O 44%"}, {"frequency_cm-1": 241, "symmetry": "Au", "allowed_in": "infrared", "gruneisen_parameter": 0.99, "slope_cm-1_per_GPa": 8.9, "kinetic_energy_and_motion": "O 62%, Ag 31%"}, {"frequency_cm-1": 260, "symmetry": "Ag", "allowed_in": "Raman", "gruneisen_parameter": 0.78, "slope_cm-1_per_GPa": 7.5, "kinetic_energy_and_motion": "O 91%; stretches Ag–O"}, {"frequency_cm-1": 307, "symmetry": "Ag", "allowed_in": "Raman", "gruneisen_parameter": 0.14, "slope_cm-1_per_GPa": 1.6, "kinetic_energy_and_motion": "O 91%; bends S₂O₇ groups"}, {"frequency_cm-1": 311, "symmetry": "Au", "allowed_in": "infrared", "gruneisen_parameter": 0.2, "slope_cm-1_per_GPa": 2.3, "kinetic_energy_and_motion": "O 82%; bends S₂O₇ groups"}, {"frequency_cm-1": 325, "symmetry": "Ag", "allowed_in": "Raman", "gruneisen_parameter": 0.5, "slope_cm-1_per_GPa": 6.0, "kinetic_energy_and_motion": "O 85%; bends S₂O₇ groups"}, {"frequency_cm-1": 325, "symmetry": "Au", "allowed_in": "infrared", "gruneisen_parameter": 0.68, "slope_cm-1_per_GPa": 8.2, "kinetic_energy_and_motion": "O 88%; bends S₂O₇ groups"}, {"frequency_cm-1": 340, "symmetry": "Ag", "allowed_in": "Raman", "gruneisen_parameter": 0.59, "slope_cm-1_per_GPa": 7.4, "kinetic_energy_and_motion": "O 86%; bends S₂O₇ groups"}, {"frequency_cm-1": 343, "symmetry": "Au", "allowed_in": "infrared", "gruneisen_parameter": 0.72, "slope_cm-1_per_GPa": 9.2, "kinetic_energy_and_motion": "O 72%, Ag 17%; stretches Ag–O"}, {"frequency_cm-1": 361, "symmetry": "Au", "allowed_in": "infrared", "gruneisen_parameter": 0.67, "slope_cm-1_per_GPa": 8.9, "kinetic_energy_and_motion": "O 76%, S 16%; bends S₂O₇ groups"}, {"frequency_cm-1": 431, "symmetry": "Ag", "allowed_in": "Raman", "gruneisen_parameter": 0.24, "slope_cm-1_per_GPa": 3.9, "kinetic_energy_and_motion": "O 98%; bends S₂O₇ groups"}, {"frequency_cm-1": 435, "symmetry": "Au", "allowed_in": "infrared", "gruneisen_parameter": 0.29, "slope_cm-1_per_GPa": 4.6, "kinetic_energy_and_motion": "O 96%; bends S₂O₇ groups"}, {"frequency_cm-1": 497, "symmetry": "Ag", "allowed_in": "Raman", "gruneisen_parameter": 0.08, "slope_cm-1_per_GPa": 1.6, "kinetic_energy_and_motion": "O 75%, S 25%; bends S₂O₇ groups"}, {"frequency_cm-1": 499, "symmetry": "Au", "allowed_in": "infrared", "gruneisen_parameter": 0.06, "slope_cm-1_per_GPa": 1.0, "kinetic_energy_and_motion": "O 80%, S 20%; bends S₂O₇ groups"}, {"frequency_cm-1": 503, "symmetry": "Ag", "allowed_in": "Raman", "gruneisen_parameter": 0.16, "slope_cm-1_per_GPa": 2.9, "kinetic_energy_and_motion": "O 60%, S 40%; bends S₂O₇ groups"}, {"frequency_cm-1": 509, "symmetry": "Au", "allowed_in": "infrared", "gruneisen_parameter": 0.17, "slope_cm-1_per_GPa": 3.2, "kinetic_energy_and_motion": "O 55%, S 43%; bends S₂O₇ groups"}, {"frequency_cm-1": 535, "symmetry": "Ag", "allowed_in": "Raman", "gruneisen_parameter": 0.05, "slope_cm-1_per_GPa": 1.1, "kinetic_energy_and_motion": "O 75%, S 25%; bends S₂O₇ groups"}, {"frequency_cm-1": 542, "symmetry": "Au", "allowed_in": "infrared", "gruneisen_parameter": 0.07, "slope_cm-1_per_GPa": 1.4, "kinetic_energy_and_motion": "O 75%, S 24%; bends S₂O₇ groups"}, {"frequency_cm-1": 547, "symmetry": "Ag", "allowed_in": "Raman", "gruneisen_parameter": 0.27, "slope_cm-1_per_GPa": 5.6, "kinetic_energy_and_motion": "O 85%, S 15%; bends S₂O₇ groups"}, {"frequency_cm-1": 560, "symmetry": "Au", "allowed_in": "infrared", "gruneisen_parameter": 0.33, "slope_cm-1_per_GPa": 6.8, "kinetic_energy_and_motion": "O 83%; bends S₂O₇ groups"}, {"frequency_cm-1": 582, "symmetry": "Ag", "allowed_in": "Raman", "gruneisen_parameter": 0.21, "slope_cm-1_per_GPa": 4.5, "kinetic_energy_and_motion": "O 80%, S 20%; bends S₂O₇ groups"}, {"frequency_cm-1": 587, "symmetry": "Au", "allowed_in": "infrared", "gruneisen_parameter": 0.27, "slope_cm-1_per_GPa": 5.8, "kinetic_energy_and_motion": "O 79%, S 20%; bends S₂O₇ groups"}, {"frequency_cm-1": 624, "symmetry": "Ag", "allowed_in": "Raman", "gruneisen_parameter": 0.06, "slope_cm-1_per_GPa": 1.4, "kinetic_energy_and_motion": "O 70%, S 30%; bends S₂O₇ groups"}, {"frequency_cm-1": 624, "symmetry": "Au", "allowed_in": "infrared", "gruneisen_parameter": 0.07, "slope_cm-1_per_GPa": 1.5, "kinetic_energy_and_motion": "O 69%, S 31%; bends S₂O₇ groups"}, {"frequency_cm-1": 715, "symmetry": "Au", "allowed_in": "infrared", "gruneisen_parameter": 0.03, "slope_cm-1_per_GPa": 0.8, "kinetic_energy_and_motion": "O 68%, S 32%; stretches S–O"}, {"frequency_cm-1": 715, "symmetry": "Ag", "allowed_in": "Raman", "gruneisen_parameter": 0.21, "slope_cm-1_per_GPa": 5.7, "kinetic_energy_and_motion": "O 92%; stretches S–O antisymmetrically"}, {"frequency_cm-1": 729, "symmetry": "Au", "allowed_in": "infrared", "gruneisen_parameter": 0.42, "slope_cm-1_per_GPa": 11.5, "kinetic_energy_and_motion": "O 81%, S 19%; stretches S–O"}, {"frequency_cm-1": 734, "symmetry": "Ag", "allowed_in": "Raman", "gruneisen_parameter": 0.23, "slope_cm-1_per_GPa": 6.4, "kinetic_energy_and_motion": "O 61%, S 39%; stretches S–O symmetrically"}, {"frequency_cm-1": 1021, "symmetry": "Ag", "allowed_in": "Raman", "gruneisen_parameter": 0.14, "slope_cm-1_per_GPa": 5.3, "kinetic_energy_and_motion": "O 95%; stretches S–O symmetrically"}, {"frequency_cm-1": 1028, "symmetry": "Au", "allowed_in": "infrared", "gruneisen_parameter": 0.15, "slope_cm-1_per_GPa": 5.8, "kinetic_energy_and_motion": "O 95%; stretches S–O symmetrically"}, {"frequency_cm-1": 1082, "symmetry": "Au", "allowed_in": "infrared", "gruneisen_parameter": 0.13, "slope_cm-1_per_GPa": 5.2, "kinetic_energy_and_motion": "O 83%, S 16%; stretches S–O symmetrically"}, {"frequency_cm-1": 1090, "symmetry": "Ag", "allowed_in": "Raman", "gruneisen_parameter": 0.15, "slope_cm-1_per_GPa": 5.9, "kinetic_energy_and_motion": "O 82%, S 18%; stretches S–O symmetrically"}, {"frequency_cm-1": 1100, "symmetry": "Ag", "allowed_in": "Raman", "gruneisen_parameter": 0.2, "slope_cm-1_per_GPa": 8.0, "kinetic_energy_and_motion": "O 57%, S 43%; stretches S–O antisymmetrically"}, {"frequency_cm-1": 1102, "symmetry": "Au", "allowed_in": "infrared", "gruneisen_parameter": 0.26, "slope_cm-1_per_GPa": 10.5, "kinetic_energy_and_motion": "O 56%, S 44%; stretches S–O antisymmetrically"}, {"frequency_cm-1": 1145, "symmetry": "Au", "allowed_in": "infrared", "gruneisen_parameter": 0.12, "slope_cm-1_per_GPa": 5.2, "kinetic_energy_and_motion": "O 57%, S 43%; stretches S–O antisymmetrically"}, {"frequency_cm-1": 1148, "symmetry": "Ag", "allowed_in": "Raman", "gruneisen_parameter": 0.14, "slope_cm-1_per_GPa": 6.1, "kinetic_energy_and_motion": "O 56%, S 44%; stretches S–O antisymmetrically"}, {"frequency_cm-1": 1299, "symmetry": "Au", "allowed_in": "infrared", "gruneisen_parameter": 0.05, "slope_cm-1_per_GPa": 2.5, "kinetic_energy_and_motion": "O 57%, S 43%; stretches S–O antisymmetrically"}, {"frequency_cm-1": 1305, "symmetry": "Ag", "allowed_in": "Raman", "gruneisen_parameter": 0.07, "slope_cm-1_per_GPa": 3.4, "kinetic_energy_and_motion": "O 57%, S 43%; stretches S–O antisymmetrically"}, {"frequency_cm-1": 1315, "symmetry": "Au", "allowed_in": "infrared", "gruneisen_parameter": 0.16, "slope_cm-1_per_GPa": 7.8, "kinetic_energy_and_motion": "O 58%, S 42%; stretches S–O antisymmetrically"}, {"frequency_cm-1": 1336, "symmetry": "Ag", "allowed_in": "Raman", "gruneisen_parameter": 0.15, "slope_cm-1_per_GPa": 7.5, "kinetic_energy_and_motion": "O 56%, S 44%; stretches S–O antisymmetrically"}], "bulk_modulus_GPa": 27, "percent_change_of_axes_for_1_percent_of_volume": {"a": 0.07, "b": 0.54, "c": 0.3}}, "structure": {"cell": {"a": 5.218, "b": 6.884, "c": 8.715, "alpha": 90.74, "beta": 94.06, "gamma": 102.46}, "sites": [["Ag", "1a", 0, 0, 0], ["Ag", "1h", 0.5, 0.5, 0.5], ["S", "2i", 0.0433, 0.6344, 0.2548], ["S", "2i", 0.3224, 0.7462, 0.7933], ["O", "2i", 0.086, 0.2981, 0.6223], ["O", "2i", 0.1303, 0.8726, 0.8017], ["O", "2i", 0.1375, 0.779, 0.1398], ["O", "2i", 0.1796, 0.5267, 0.8507], ["O", "2i", 0.2483, 0.5256, 0.2978], ["O", "2i", 0.3626, 0.7233, 0.6301], ["O", "2i", 0.451, 0.2048, 0.1009]], "relaxed_in": "r²SCAN", "starting_structure": "a guess, made by putting other elements into another crystal's structure, and relaxing or resizing it with learned potentials"}, "ground_state": {"method": "r²SCAN", "program": "dft", "energy_above_hull_meV_per_atom": 0, "magnetic_order": "ferrimagnetic"}, "notes_on_the_results": {"notes": ["A separate calculation of its harmonic spectrum, by frozen waves, found no imaginary mode at its own wavevectors.", "The remaining notes are on the crystal's structure and ground state.", "Its opposed Ag moments are equal, as in an antiferromagnet, and it counts as ferrimagnetic only because no symmetry relates their sites.", "Without a U, the gap in r²SCAN of a compound with moments on an open d shell can be several times too narrow."]}, "run_times": {"this_property": ["r²SCAN relaxation in a fixed cell, 11 runs (20 atoms, 140 k-points, spin-polarised): from 49 s (3 steps) to 2.0 min (8 steps) on 16 vCPUs, summing to 16 min.", "r²SCAN finite-difference Γ-point phonons with their ground state, 4 runs (20 atoms, spin-polarised): from 35 min (140 k-points) to 2.6 h (540 k-points) on 16 vCPUs (Intel Xeon), summing to 7.3 h.", "Together these used 121 vCPU-hours."]}}